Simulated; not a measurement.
{"formula": "NiAl", "space_group": "C2/m", "property": "plasma frequency and Fermi velocity", "method": {"name": "r²SCAN", "program": "The DFT code and BoltzTraP2 26.3.1", "known_error": "In our tests on 28 metals, its plasma frequencies missed the measured ones by 13% in the median and were mostly too high, most of all in the magnets Fe and FeSn, at 1.7 and 2.6 times the measured."}, "notes": ["BoltzTraP2 interpolated the bands from 1257 irreducible k-points. The sums over the Fermi surface are at 300 K, without spin–orbit coupling. The plasma frequency is Drude's, unscreened. All electrons are taken to have one mean free path λ, which isn't calculated. Correlations that make electrons heavier are left out."], "structure": {"cell": {"a": 8.707, "b": 2.832, "c": 4.058, "beta": 107.32}, "sites": [["Ni", "4i", 0.1224, 0, 0.3235], ["Al", "4i", 0.3837, 0, 0.1812]], "relaxed_in": "r²SCAN", "starting_structure": "a calculated one from the Alexandria database"}, "values": {"plasma_frequency_eV": 4.88, "rms_fermi_velocity_1e5_m_per_s": 5.46, "resistivity_times_mean_free_path_1e-16_ohm_m2": 12.1, "lowest_plasma_frequency_eV": 3.76, "highest_plasma_frequency_eV": 5.54, "resistivity_times_mean_free_path_along_best_axis_1e-16_ohm_m2": 9.65, "resistivity_times_mean_free_path_along_worst_axis_1e-16_ohm_m2": 17.3}, "ground_state": {"method": "r²SCAN", "program": "dft", "energy_above_hull_meV_per_atom": 86, "magnetic_order": "none"}, "notes_on_the_results": {"notes": ["The plasma frequency is 5.54 eV along b, 5.16 at 6° from c and 3.76 at 6° from the normal to the bc plane, with a root mean square of 4.88. On their own k-mesh, these sums have 0.37 states per eV and atom at the Fermi level.", "The resistivity times λ is 9.65 × 10⁻¹⁶ Ω m² along b, 11.7 at 5° from the normal to the ab plane and 17.3 at 5° from a, with a harmonic mean of 12.1.", "The remaining notes are on the crystal's structure and ground state.", "The crystal lies 86 meV per atom above another structure of this formula, a measured one (COD 9008802) in space group Pm-3m."]}, "run_times": {"this_property": ["r²SCAN single point with band energies, 2 runs (4 atoms, 960 k-points): 13 s (bands at 320 k-points) and 15 s (bands at 473 k-points) on 4 vCPUs (Intel Xeon).", "r²SCAN single point with band energies (4 atoms, 960 k-points, bands at 1,257 k-points): 8 s on 16 vCPUs (AMD EPYC).", "BoltzTraP2, band interpolation and Boltzmann transport, 2 runs (4 atoms, 3 bands): 8 s (473 irreducible k-points) and 15 s (1,257 irreducible k-points) on 4 vCPUs (AMD EPYC).", "Together these used 5.5 vCPU-minutes."]}}